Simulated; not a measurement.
{"formula": "YScAs", "space_group": "P4/nmm", "property": "magnetic moments under pressure", "method": {"name": "r²SCAN, from cells of slightly less and more volume with the shape and atoms relaxed, at 0 K", "program": "dft", "known_error": "In our tests of r²SCAN on three strongly magnetic metals, the net moment's fall with pressure was within 12% of the measured one in two of them, but three times too small in YFe₂, and in 29 crystals whose d ln m/d ln V was 1 or more, another meta-GGA found no magnetic order in half, and typically differed by a factor of two in the rest."}, "caution": "The crystal's structure or ground state is in some doubt; see the notes after the results.", "structure": {"origin_choice": 2, "cell": {"a": 4.121, "c": 7.871}, "sites": [["Y", "2c", 0.25, 0.25, 0.3539], ["Sc", "2a", 0.75, 0.25, 0], ["As", "2c", 0.25, 0.25, 0.7374]], "relaxed_in": "r²SCAN", "starting_structure": "a calculated one from the Alexandria database"}, "values": {"log_moment_slope_with_log_volume": 4.82, "hydrostatic_bulk_modulus_GPa": 82.4}, "ground_state": {"method": "r²SCAN", "program": "dft", "energy_above_hull_meV_per_atom": 28, "magnetic_order": "ferromagnetic", "kind_of_order_is_decided_in_this_method": false}, "notes_on_the_results": {"notes": ["With 2% less and more volume (steps of 0.02 in ln V), and the shape and atoms relaxed, in the same magnetic order, the pressure changes by +1.72 and −1.58 GPa, which is a bulk modulus of 82.4 GPa. Each 1% of volume changes a by 0.33% and c by 0.34%.", "The integral of the spin density's size, which is 0.16 μB per atom, changes by −9.16% when squeezed and by +10.13% when stretched, so d ln m/d ln V is 4.82. The net moment changes by +0.017 and −0.020 μB per formula unit.", "The remaining notes are on the crystal's structure and ground state.", "The magnetic order is undecided, since the lowest states are too close to rank with confidence. DFT often gives a metal weak moments that the real one lacks, so this one's may not be real."]}, "run_times": {"this_property": ["r²SCAN relaxation in a fixed cell, 7 runs (6 atoms, 648 k-points, spin-polarised): from 12 s (2 steps) to 52 s (4 steps) on 16 vCPUs (Intel Xeon), summing to 3.6 min."]}}